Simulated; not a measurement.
{"formula": "W3GaAl3Ge2", "space_group": "C2", "property": "electric field gradients and quadrupole couplings", "method": {"name": "r²SCAN", "program": "dft", "known_error": "In our tests on 74 crystals, 83 quadrupole couplings of various elements lay typically 10% from the measured ones, and within 25% four times in five, though small ones can be far off."}, "notes": ["The gradients are for atoms at rest. Vzz is the tensor's principal value of largest size. A coupling is the size of eQVzz/h, for the isotope's tabulated quadrupole moment Q (Stone, IAEA, INDC(NDS)-0833, 2021). A site's number counts its element's sites in the structure's order.", "Spin–orbit coupling is left out, which can move the gradients at and beside W. In our tests it moved some heavy elements' by next to nothing, and Bi's in Bi₂Se₃ by over half.", "We haven't compared a gradient at W1 and W2 with measurement, so the known error doesn't cover it."], "structure": {"cell": {"a": 4.83, "b": 8.357, "c": 6.672, "beta": 90.31}, "sites": [["W", "2a", 0, 0, 0], ["W", "4c", 0.2333, 0.7679, 0.6611], ["Ga", "2a", 0, 0.6697, 0], ["Al", "2a", 0, 0.3376, 0], ["Al", "4c", 0.2434, 0.098, 0.6704], ["Ge", "4c", 0.2345, 0.4353, 0.6688]], "relaxed_in": "r²SCAN", "starting_structure": "a calculated one, made by putting other elements into a structure from the Materials Project or the Crystallography Open Database and relaxing it with the learned potential PET-OMat"}, "values": {"sites": {"W1": {"Vzz_1e21_V_per_m2": -15.2, "asymmetry": 0.16}, "W2": {"Vzz_1e21_V_per_m2": -12.2, "asymmetry": 0.31}, "Ga": {"Vzz_1e21_V_per_m2": -3.14, "asymmetry": 0.06, "isotope": "69Ga", "quadrupole_coupling_size_MHz": 13.0, "highest_NQR_line_MHz": 6.49}, "Al1": {"Vzz_1e21_V_per_m2": -2.63, "asymmetry": 0.26, "Vzz_axis": "at 74° to its shortest bond (to Ge)", "isotope": "27Al", "quadrupole_coupling_size_MHz": 9.32, "highest_NQR_line_MHz": 2.76}, "Al2": {"Vzz_1e21_V_per_m2": -2.75, "asymmetry": 0.13, "Vzz_axis": "at 69° to its shortest bond (to Ga)", "isotope": "27Al", "quadrupole_coupling_size_MHz": 9.76, "highest_NQR_line_MHz": 2.92}, "Ge": {"Vzz_1e21_V_per_m2": -6.64, "asymmetry": 0.1, "isotope": "73Ge", "quadrupole_coupling_size_MHz": 31.5, "highest_NQR_line_MHz": 5.24}}}, "ground_state": {"method": "r²SCAN", "program": "dft", "energy_above_hull_meV_per_atom": 42, "magnetic_order": "none"}, "notes_on_the_results": {"notes": ["By Löwdin's projections, Al1's p orbital along the axis of Vzz holds 0.82 electrons, and the two across it 0.67 each on average; Al2's p orbital along the axis of Vzz holds 0.82 electrons, and the two across it 0.68 each on average. These counts move charge from anions to cations, so they compare only between sites with like neighbours, and to about 0.03 electron. In our tests an imbalance of under 0.2 electron followed the gradient poorly.", "At W1, W2, Ga and Ge, a coarser mesh of k-points may change the gradient by up to a quarter, or by 0.04 × 10²¹ V/m² where it is small."]}, "run_times": {"this_property": ["r²SCAN single point with electric field gradients, 2 runs (9 atoms): 32 s (1,400 k-points) and 54 s (2,880 k-points) on 16 vCPUs (AMD EPYC).", "r²SCAN single point (9 atoms, 600 k-points): 18 s on 16 vCPUs (AMD EPYC).", "Together these used 28 vCPU-minutes."]}}